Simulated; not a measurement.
{"formula": "Ba3Rh4Cu2", "space_group": "C2/m", "property": "magnetic moments under pressure", "method": {"name": "r²SCAN, from cells of slightly less and more volume with the shape and atoms relaxed, at 0 K", "program": "dft", "known_error": "In our tests of r²SCAN on three strongly magnetic metals, the net moment's fall with pressure was within 12% of the measured one in two of them, but three times too small in YFe₂, and in 29 crystals whose d ln m/d ln V was 1 or more, another meta-GGA found no magnetic order in half, and typically differed by a factor of two in the rest."}, "caution": "The crystal's structure or ground state is in some doubt; see the notes after the results.", "values": {"log_moment_slope_with_log_volume": 3.45, "hydrostatic_bulk_modulus_GPa": 67.0}, "structure": {"cell": {"a": 11.217, "b": 4.479, "c": 8.643, "beta": 105.61}, "sites": [["Ba", "2a", 0, 0, 0], ["Ba", "4i", 0.3766, 0, 0.6249], ["Rh", "4i", 0.0842, 0, 0.6319], ["Rh", "4i", 0.237, 0, 0.9189], ["Cu", "4i", 0.3292, 0, 0.2258]], "relaxed_in": "r²SCAN", "starting_structure": "a calculated one from the Alexandria database"}, "ground_state": {"method": "r²SCAN", "program": "dft", "energy_above_hull_meV_per_atom": 8, "magnetic_order": "antiferromagnetic", "kind_of_order_is_decided_in_this_method": false}, "notes_on_the_results": {"notes": ["With 2% less and more volume (steps of 0.02 in ln V), and the shape and atoms relaxed, in the same magnetic order, the pressure changes by +1.40 and −1.29 GPa, which is a bulk modulus of 67.0 GPa. Each 1% of volume changes a by 0.46%, b by 0.29% and c by 0.29%, and the angles too.", "The integral of the spin density's size, which is 0.23 μB per atom, changes by −7.43% when squeezed and by +6.38% when stretched, so d ln m/d ln V is 3.45.", "The remaining notes are on the crystal's structure and ground state.", "The magnetic order is undecided, since the lowest states are too close to rank with confidence. DFT often gives a metal weak moments that the real one lacks, so this one's may not be real.", "The ground state leaves out spin–orbit coupling, which is strong on Rh, and can change or remove the moments, and with them the order and any gap."]}, "run_times": {"this_property": ["r²SCAN relaxation in a fixed cell, 9 runs (18 atoms, 225 k-points, spin-polarised): from 42 s (2 steps) to 1.8 min (5 steps) on 16 vCPUs (AMD EPYC), summing to 11 min."]}}